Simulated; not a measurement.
{"formula": "Sb2Te3", "space_group": "R-3m", "property": "a dopant's or impurity's charge states, levels and formation energy", "of": {"defect": "interstitial Si"}, "series": ["Guests between the atoms in Sb2Te3 (R-3m)", "Si between the atoms in different crystals"], "results": {"r²SCAN+rVV10": {"method": {"name": "r²SCAN+rVV10 supercell at one k-point, searched from several starting structures in PBEsol, corrected for its size, and set against HSE06's band edges, with the energies of the states that are stable or nearly so from a larger supercell of 95 atoms at four k-points", "program": "VASP 6.6.1 for the supercells and the alignment of the band edges, and our DFT code for the host's permittivities, gap in HSE06 and competing phases, with our own scripts for the search, the relaxations and the size correction", "known_error": "As it's run here, against 10 measured levels of interstitials (all in Si or Ge), this method was 0.08 eV off on average, or 7% of the gap (18% at worst), where guessing mid-gap is 27% off. Any that it didn't find in the gap (2) count as at its edge. That passed our mark. For impurities of all sorts it missed our pass mark in Ge, since it lacked over a fifth of the levels and it often mistook the change from one guest to another: 29 levels were 24% of the gap off on average, and mostly too high. The tests of the method as it's run here weren't blind: the calculation, and our rules for which values count, were refined after results on those cases had been seen, though nothing was fitted to them. Formation energies were checked only for 8 interstitial 3d metals in Si, and were 0.43 eV (16%) from measured ones on average, and mostly too low.", "formation_energies": "They are VASP's, all lowered by 0.09 eV, which is our DFT code's difference from it on single points at a charge of +2, each with its own elements. That is because VASP's PAW files here are lighter."}, "values": {"host_band_gap_in_HSE06_eV": 0.43, "stable_charges": [2, 1, 0], "further_charges_may_be_stable": true, "transition_levels": [{"charges": "+2/+1", "rests_on": "a hydrogen-like model with r²SCAN's band mass", "above_valence_band_eV": 0.43, "below_conduction_band_eV": 0.0, "kind": "shallow donor"}, {"charges": "+1/0", "rests_on": "a hydrogen-like model with r²SCAN's band mass", "above_valence_band_eV": 0.43, "below_conduction_band_eV": 0.0, "kind": "shallow donor"}], "formation_energy_with_fermi_level_at_valence_band_top_eV": {"+4": 1.25, "+3": 1.43, "+2": 1.21, "+1": 1.64, "0": 2.07}, "formation_energy_with_fermi_level_in_mid_gap_eV": 1.64, "growth_for_these_energies": {"favours_the_defect": "most", "chemical_potentials_from_elements_at_0_K_eV": {"Si": -0.02}, "in_equilibrium_with": ["elemental Sb", "solid SbSiTe₃ from OQMD"]}}, "bader_charges": {"method": "Bader's partition of r²SCAN+rVV10's density in our DFT code, on VASP's structures and spins, in units of e. They are usually much smaller than formal charges.", "by_the_cell's_charge": {"+2": {"guest": 0.62, "nearest_neighbours": [{"element": "Sb", "count": 1, "mean_charge": 0.48, "in_the_perfect_crystal": 0.59}, {"element": "Te", "count": 3, "mean_charge": -0.46, "in_the_perfect_crystal": -0.5}]}}}, "second_code": {"method": "Our DFT code repeated the stable states in r²SCAN+rVV10 as single points on VASP's structures and spins, with its own PAW files and its own energies of the elements. It then searched each for a lower electronic state, with the spin free and the atoms held. The structures, the band edges, any change in a larger supercell and any hydrogen-like estimate are taken from the first calculation, so those aren't checked.", "formation_energy_from_the_elements_in_mid_gap": {"VASP_eV": 1.71, "dft_eV": 1.62, "difference_as_percent": -5.1}, "search_by_charge": {"+2": "It found no state more than 0.05 eV lower."}}}, "HSE06": {"method": {"name": "HSE06 supercell at one k-point, with the atoms relaxed from where r²SCAN+rVV10 left them after a search in PBEsol, and corrected for its size, with r²SCAN+rVV10's changes of energy in a larger supercell of 95 atoms at four k-points", "program": "Our DFT code, after the semilocal runs in VASP 6.6.1, with our own scripts for the search, the relaxations and the size correction", "known_error": "As it's run here, against 9 measured levels of interstitials (all in Si or Ge), this method was 0.13 eV off on average, or 12% of the gap (28% at worst), where guessing mid-gap is 26% off. Any that it didn't find in the gap (2) count as at its edge. That missed our pass mark, since it lacked over a fifth of the levels. It gave no value for 1 more. For impurities of all sorts it missed our pass mark in Ge, since it lacked over a fifth of the levels and it often mistook the change from one guest to another: 30 levels were 24% of the gap off on average, and mostly too high. The tests of the method as it's run here weren't blind: the calculation, and our rules for which values count, were refined after results on those cases had been seen, though nothing was fitted to them."}, "values": {"host_band_gap_eV": 0.47, "stable_charges": [4, 2, 1, 0], "further_charges_may_be_stable": true, "transition_levels": [{"charges": "+4/+2", "above_valence_band_eV": 0.02, "below_conduction_band_eV": 0.45}, {"charges": "+2/+1", "rests_on": "a hydrogen-like model with r²SCAN's band mass", "above_valence_band_eV": 0.47, "below_conduction_band_eV": 0.0, "kind": "shallow donor"}, {"charges": "+1/0", "rests_on": "a hydrogen-like model with r²SCAN's band mass", "above_valence_band_eV": 0.47, "below_conduction_band_eV": 0.0, "kind": "shallow donor"}]}}, "DD-RSH-CAM": {"method": {"name": "DD-RSH-CAM supercell at one k-point, with the atoms relaxed from where r²SCAN+rVV10 left them after a search in PBEsol, and corrected for its size, with r²SCAN+rVV10's changes of energy in a larger supercell of 95 atoms at four k-points", "program": "Our DFT code, after the semilocal runs in VASP 6.6.1, with our own scripts for the search, the relaxations and the size correction", "known_error": "As it's run here, against 9 measured levels of interstitials (all in Si or Ge), this method was 0.23 eV off on average, or 20% of the gap (54% at worst), and mostly too high, where guessing mid-gap is 26% off. Any that it didn't find in the gap (2) count as at its edge. That missed our pass mark, since it lacked over a fifth of the levels. It gave no value for 1 more. For impurities of all sorts it missed our pass mark in Ge, since it lacked over a fifth of the levels and it often mistook the change from one guest to another: 30 levels were 23% of the gap off on average, and mostly too high. The tests of the method as it's run here weren't blind: the calculation, and our rules for which values count, were refined after results on those cases had been seen, though nothing was fitted to them."}, "values": {"host_band_gap_eV": 0.28, "stable_charges": [2, 1, 0], "further_charges_may_be_stable": true, "transition_levels": [{"charges": "+2/+1", "rests_on": "a hydrogen-like model with r²SCAN's band mass", "above_valence_band_eV": 0.28, "below_conduction_band_eV": 0.0, "kind": "shallow donor"}, {"charges": "+1/0", "rests_on": "a hydrogen-like model with r²SCAN's band mass", "above_valence_band_eV": 0.28, "below_conduction_band_eV": 0.0, "kind": "shallow donor"}]}}}, "agreement": "The functionals r²SCAN+rVV10, HSE06 and DD-RSH-CAM agree that this defect can turn positive (a donor level), but not on its charges: in r²SCAN+rVV10 and DD-RSH-CAM it is stable at a charge of +2, +1 and 0; in HSE06 at +4, +2, +1 and 0. A level counts here however deep it is, and needn't dope the crystal. Further charges may be stable in each. Of the levels that can be compared, (+2/+1) differs most: r²SCAN+rVV10, HSE06 and DD-RSH-CAM make it shallow by the same hydrogen-like model, and differ by under 1% of the gap. These results aren't independent: the hybrids start from r²SCAN+rVV10's structures and spins, or from each other's, and try no other charge, and r²SCAN+rVV10 takes HSE06's band edges.", "formation_energy_from_the_elements_in_mid_gap": {"about": "The guest comes from its element at 0 K, and any atom that it replaces returns to its own, so no compound limits their chemical potentials. The Fermi level is in the middle of HSE06's gap, and each method has its own lowest charge there. The elements have r²SCAN's structures and magnetic orders in each method, but for weak moments and moves worth under 0.05 eV, and any change that r²SCAN found in a larger supercell is added in each. Unless it's noted otherwise, the r²SCAN and rev-vdW-DF2 values are VASP's, shifted by our DFT code's difference from it on single points in r²SCAN. The HSE06 value comes from the same code and supercells as its levels, with no dispersion forces. The rev-vdW-DF2 value comes from single points in VASP on r²SCAN's structures and spins, at each charge within 0.5 eV of the lowest in r²SCAN. HSE06's and rev-vdW-DF2's formation energies haven't been checked against measurements.", "r²SCAN+rVV10": {"program": "VASP, shifted towards our DFT code", "charge": 2, "energy_eV": 1.62}, "HSE06": {"program": "our DFT code", "charge": 2, "energy_eV": 1.51, "by_charge_with_fermi_level_at_valence_band_top_eV": {"+4": 1.0, "+2": 1.03}}, "rev-vdW-DF2": {"program": "VASP, shifted towards our DFT code", "charge": 2, "energy_eV": 1.71}, "agreement": {"on_the_sign": "they agree", "spread_eV": 0.2, "spread_as_percent_of_the_mean_size": 12}}, "explaining_quantities": {"about": "These are for the first supercell, and the charges that came out stable, except those whose energy is only an estimate. Each functional relaxes from the last one's structure, and stops once it's predicted to gain under 8 meV more (16 in r²SCAN, after its first step), so distances may be a few hundredths of an Å off its own minimum, or still the last one's. One k-point can split bonds that should be equal, by as much as 6% for a soft centre in a narrow gap, and so a splitting of that size doesn't show a real distortion. A guest's move off its site may be false too. Orbitals are Kohn–Sham ones at the supercell's one k-point, which misses the band edges, and count from that functional's own valence-band top with no correction for the cell's charge, so they aren't transition levels. The nearest atoms needn't all be bonded.", "host_band_edges_on_r²SCAN+rVV10's_structure_with_the_mean_potentials_aligned": {"r²SCAN+rVV10": {"valence_band_top_eV": 0.0, "conduction_band_bottom_eV": 0.26}, "HSE06": {"valence_band_top_eV": -0.16, "conduction_band_bottom_eV": 0.27}}, "host_static_permittivity_in_r²SCAN_principal_values": [32.1, 232.4, 232.4], "r²SCAN+rVV10": {"moments_and_shares": "within VASP's atomic spheres", "by_charge": {"+2": {"nearest_atoms_Å": {"Te": [2.54, 2.55, 2.58], "Sb": [2.64]}, "largest_move_of_a_host_atom_Å": 1.73, "the_cell's_moment_μB": 0, "highest_filled_orbital": {"eV": -0.26, "percent_on_the_guest": 0}, "lowest_empty_orbital": {"eV": 0.41, "percent_on_the_guest": 2}}}}, "HSE06": {"moments_and_shares": "Hirshfeld's and Voronoi's, in our DFT code", "by_charge": {"+4": {"nearest_atoms_Å": {"Te": [2.49, 2.51, 2.52, 2.53]}, "largest_move_of_a_host_atom_Å": 0.32, "the_cell's_moment_μB": 0, "highest_filled_orbital": {"eV": -0.34, "percent_on_the_guest": 1}, "lowest_empty_orbital": {"eV": 0.58, "percent_on_the_guest": 5}}, "+2": {"nearest_atoms_Å": {"Te": [2.53, 2.54, 2.56], "Sb": [2.64]}, "largest_move_of_a_host_atom_Å": 1.74, "the_cell's_moment_μB": 0, "highest_filled_orbital": {"eV": -0.24, "percent_on_the_guest": 1}, "lowest_empty_orbital": {"eV": 0.7, "percent_on_the_guest": 1}}}}, "DD-RSH-CAM": {"moments_and_shares": "Hirshfeld's and Voronoi's, in our DFT code", "by_charge": {"+2": {"nearest_atoms_Å": {"Te": [2.54, 2.55, 2.57], "Sb": [2.65]}, "largest_move_of_a_host_atom_Å": 1.74, "the_cell's_moment_μB": 0, "highest_filled_orbital": {"eV": -0.25, "percent_on_the_guest": 1}, "lowest_empty_orbital": {"eV": 0.51, "percent_on_the_guest": 2}}}}}, "structure": {"host": {"relaxed_in": "r²SCAN+rVV10", "relaxed_by": "our DFT code", "cell": {"a": 4.286, "c": 30.922}, "sites": [["Sb", "6c", 0, 0, 0.3973], ["Te", "3a", 0, 0, 0], ["Te", "6c", 0, 0, 0.2145]], "starting_structure": "a measured one from the Crystallography Open Database"}, "defect_in_r²SCAN+rVV10": {"supercell_vectors_Å": [[10.716, -3.712, 0.0], [-4.286, 2.475, -10.307], [0.0, 14.849, 0.0]], "the_16_nearest_atoms_from_the_guest_by_charge_Å": {"+2": [["Te", 2.04, -1.19, 0.95], ["Te", -2.05, -1.17, 0.97], ["Te", 0.05, 2.39, 0.97], ["Sb", -0.04, -0.03, -2.64], ["Sb", -2.14, 1.27, 3.04], ["Te", 2.49, 1.42, -2.72], ["Sb", 2.19, 1.26, 3.09], ["Te", -2.51, 1.55, -2.7], ["Sb", -0.01, -2.52, 3.15], ["Te", 0.09, -3.0, -2.76], ["Sb", 4.34, 0.03, -0.88], ["Sb", -2.12, -3.78, -0.96], ["Sb", -4.36, 0.07, -0.94], ["Sb", -2.18, 3.81, -0.86], ["Sb", 2.18, -3.84, -0.92], ["Sb", 2.23, 3.8, -0.98]]}}}, "notes": {"on all the methods": ["Charges from +4 to 0 were calculated, in a supercell of 50 atoms whose images lie 11.3 Å apart. There, at one mean-value k-point, away from Γ, VASP relaxed 95 defect structures with PBEsol, and then, with r²SCAN+rVV10, the best at each charge that the defect held. A relaxation stops, often at its first step in the second functional, once it is predicted to gain under 4 meV more in the first or 8 meV in the second (16 after its first step), and that gain is counted. One that runs out of steps may have up to 50 meV left. The size correction (after Kumagai and Oba) uses a static permittivity of 32 to over 200 by axis. Across a direct gap of only 0.29 eV that permittivity may be too large, and so the correction too small. It may also be unconverged. Of the structures in PBEsol, 48 began from random places, at charges of +4, +3, +2 and 0, and 14 of these came to no usable end. Where PBEsol left other forms near the best there, the lowest few were relaxed in r²SCAN+rVV10 too. Last, eight in PBEsol began from the best structure of a nearby charge. That stage, with its finds carried to nearby charges, lowered the first supercell's own state by 0.11 eV at 0. Since the first supercell's size can decide between close structures, three more of them, at charges of +2 and 0, were relaxed in r²SCAN+rVV10 in a larger one too. For the charge +2 such a structure lies 0.27 eV (63% of HSE06's gap) below the earlier choice there, and 0.08 eV below it in the first supercell. It takes that one's place in both cells. A structure that was replaced didn't go on to the hybrids, in which it could be the lower.", "Only its likeliest places and some random ones were calculated, so a lower one may have been missed.", "A guest that takes a host atom's site, and leaves that atom between the others, can count as this defect too, but the search often misses such forms. The values aren't compared with those of the two as separate defects, which may cost less.", "Only the nearest neighbours are listed, so longer bonds may be left out.", "Every value leaves out spin–orbit coupling, which in r²SCAN+rVV10 narrows the host's gap by 0.16 eV (59%).", "The host was relaxed with its symmetry kept. On a coarser k-mesh that both codes took, VASP's gap with the supercell's PAW files differs from our DFT code's in HSE06 by −0.080 eV (−18.4%), and in DD-RSH-CAM by −0.078 eV (−27.9%). The conduction-band bottom is set by our DFT code's gap, so depths below it from VASP's cells would change by as much against VASP's own.", "DD-RSH-CAM's share of exact exchange comes from the electronic permittivity in r²SCAN, and wasn't made self-consistent. Fitted to the screening in the random-phase approximation on r²SCAN's bands, its inverse range is 1.18 Å⁻¹.", "Spin–orbit coupling closes the host's gap in r²SCAN, or nearly does, and may invert its bands, so that gap's change may understate how far the edges move.", "The search can still miss a lower structure. In 91 settled defects of a random sample, twelve further random starting structures at each charge that they held lowered the least energy at some Fermi level by over 0.1 eV in 11, in r²SCAN's first supercell. The median of those falls was 0.4 eV (17% of the gap), and the largest 1.9 eV. Counting unstable charges too, 27 of 424 states fell by over 0.1 eV. This record's values include no such further random structures.", "At a charge of 0, the stage with random starts replaced the search's earlier state, for a gain of under 0.5 eV. That earlier state may not have gone on to any larger supercell or hybrid, where it could be the lower. ", "To scale any error here, 0.1 eV is 23% of this crystal's gap in HSE06. The tests and other runs of ours that the methods' notes cite mostly used earlier builds of the programs."], "on r²SCAN+rVV10": ["Aligned by the mean electrostatic potential, HSE06's valence-band top lies 0.16 eV below r²SCAN+rVV10's, and its conduction-band bottom 0.02 eV above r²SCAN+rVV10's, whose gap is 0.26 eV with the supercell's settings. Unless it is said below, a deep level stays put while those edges move, so its depth changes by that edge's shift.", "With r²SCAN+rVV10, VASP also relaxed the states that are stable or nearly so in a larger supercell, of 95 atoms whose images lie 14.9 Å apart, and corrected them likewise. That changed their energies by +0.11 eV at +4, −0.01 eV at +3, +0.05 eV at +2, −0.01 eV at +1 and +0.23 eV at 0. In that cell they and the perfect crystal were last relaxed with four k-points in place of one, which by itself changed their energies by up to 0.29 eV, except that a state with a trapped or a widely spread carrier kept one, and takes that change from a state without it. The results include those changes, while the structures are the first cell's. Any other charge takes the change of the nearest one that was repeated, or of that one's earlier structure where the larger cell chose another. Counting from the valence-band top, and with the structures that the larger cell chose, the first cell alone gave (+4/+2) at 0.01 eV; (+2/0) at 0.39 eV.", "The level (+2/+1) is shallow: no deeper state of its electron was found by a search that began in PBEsol, and a hydrogen-like model with a calculated band mass of 0.28 free-electron masses binds it by under 0.01 eV. The level (+1/0) is shallow: no deeper state of its electron was found by a search that began in PBEsol, and a hydrogen-like model with a calculated band mass of 0.28 free-electron masses binds it by under 0.01 eV.", "At a charge of +2, it has 3 Te at 2.54 to 2.58 Å and 1 Sb at 2.64 Å, and one Sb atom has moved 1.7 Å away from it.", "At a charge of +4 it or the atoms near it can rearrange, but the best such structure that was found misses being stable by 0.04 eV where it comes nearest: it has 4 Te at 2.49 to 2.54 Å.", "From its element at 0 K, whatever else that would form, it costs 0.02 eV less.", "No run was made at a negative charge, since the search stops where PBEsol shows no level of the defect's own for more electrons, so such a state isn't ruled out. No sure result came of the search for a distortion that traps an electron at a charge of +4, so a lower state at a charge of +3 may have been missed.", "The chemical potentials rest on energies at 0 K in r²SCAN+rVV10, by our DFT code, of the elements, the host and any competing phases, each relaxed within its symmetry and searched for lower magnetic states in small cells. Those phases were picked from lists of known and predicted crystals by earlier calculations and learned potentials' estimates, so one may have been missed. Unmeasured cells that seem to be only the host with a little of the guest weren't counted.", "The potentials depend on a compound of which our lists have no measured structure. If it isn't really so stable, the defect would usually cost less."], "on HSE06": ["Our DFT code then relaxed the perfect cell and six of the defect's structures in HSE06, on the same lattice but without dispersion forces. The perfect cell's atoms moved by up to 0.03 Å, which gained 0.04 eV, and the defect's structures were given the same moves beforehand. The valence-band top and the gap of 0.47 eV are HSE06's by our DFT code for the crystal's own cell, whose atoms were relaxed likewise, but on a k-mesh and with its symmetry kept. That widened the gap by 0.04 eV.", "At each structure's end our DFT code searched for a lower electronic state, with the net spin free. The atoms were held in that search, so it can miss a state that is lower only once they have moved. For the states that count it found none more than 0.03 eV lower.", "With r²SCAN+rVV10, VASP also relaxed the states that are stable or nearly so in a larger supercell, of 95 atoms whose images lie 14.9 Å apart, and corrected them likewise. That changed their energies by +0.11 eV at +4, −0.01 eV at +3, +0.05 eV at +2, −0.01 eV at +1 and +0.23 eV at 0. In that cell they and the perfect crystal were last relaxed with four k-points in place of one, which by itself changed their energies by up to 0.29 eV, except that a state with a trapped or a widely spread carrier kept one, and takes that change from a state without it. HSE06 wasn't run in that cell, and its energies at those charges are given the same changes. Any other charge takes the change of the nearest one that was repeated, or of that one's earlier structure where the larger cell chose another.", "As the Fermi level rises through the gap, the defect's charge goes from +4 to +2, then +1, then 0. (+4/+2) lies 0.02 eV above the valence-band top and 0.45 eV below the conduction-band bottom. It takes more than one electron at once (negative U), and there the charge +3 lies 0.26 eV higher. (+2/+1) is shallow: no deeper state of its electron was found, and a hydrogen-like model with a calculated band mass of 0.28 free-electron masses binds it by under 0.01 eV. (+1/0) is shallow: no deeper state of its electron was found, and a hydrogen-like model with a calculated band mass of 0.28 free-electron masses binds it by under 0.01 eV. No negative state was found to be stable in the gap.", "Counting from the valence-band top, the study from r²SCAN+rVV10's energies, in HSE06's gap of 0.43 eV on r²SCAN's structure, has (+2/+1) shallow, under 0.01 eV from the conduction-band bottom by a hydrogen-like model; (+1/0) shallow, under 0.01 eV from the conduction-band bottom by a hydrogen-like model.", "At a charge of +2, it has 3 Te at 2.53 to 2.56 Å and 1 Sb at 2.64 Å, and one Sb atom has moved 1.7 Å away from it. At a charge of +4, it has 4 Te at 2.49 to 2.53 Å.", "At a charge of 0 it can rearrange, but the best such structure that was found misses being stable by 0.09 eV where it comes nearest: it has 2 Te at 2.46 to 2.57 Å and 2 Sb at 2.67 Å, and one Te atom has moved 1.5 Å away from it.", "The defect's own relaxation in HSE06 gained 0.04 eV at +4, 0.04 eV at +3, 0.02 eV at +2, 0.07 eV at +1 and 0.07 eV at 0.", "The following capture's numbers are only for information, and aren't settled, since one of its two states isn't counted as stable. At a charge of +3 the defect can capture a hole from the valence-band top, which frees 0.28 eV. The atoms then move, by 2.6 amu^½ Å in mass-weighted distance, and give 0.14 eV to phonons, so the emission peaks at 0.14 eV. Of that relaxation, 0.05 eV is the correction for the cell's size, mostly for the ions' polarisation beyond it. The motion and its forces are only those within the cell. By the forces that set off that motion, the phonons' mean energy is 14 meV, and so the Huang–Rhys factor is 10. That makes the band 0.11 eV wide at half its height in the cold, and 0.20 eV at 300 K. The two states' parabolas cross 0.03 eV up, which is the classical barrier to capture without light. Any error in HSE06's gap passes into these energies. This capture is at the level (+4/+3), 0.28 eV above the valence-band top and 0.19 eV below the conduction-band bottom. That isn't among the levels above, since the state at a charge of +3 misses being stable by 0.26 eV where it comes nearest. In that state, with one unpaired electron, it has 4 Te at 2.49 to 2.58 Å.", "No run was made at a negative charge, since the search stops where PBEsol shows no level of the defect's own for more electrons, so such a state isn't ruled out. That near the valence-band top, and at so high a charge, (+4/+2) may not lie in the gap at all, given the error of the correction for the cell's size. No sure result came of the search for a distortion that traps an electron at a charge of +4, so a lower state at a charge of +3 may have been missed.", "These further numbers aren't settled. Another state at a charge of +1 isn't counted, since some of the charge is in a band. If it is counted, then by HSE06's own states, at +4, +3, +2, +1 and 0, (+2/+1) lies 0.27 eV inside the conduction band. The energy of so spread an electron depends on the cell. At its one k-point, the perfect crystal's lowest empty level lies 0.14 eV above the conduction-band bottom, and the electron gains up to 0.08 eV by exchange with itself.", "A shallow level's depth isn't the hybrid's own, since the model takes the mass and permittivity that the study in r²SCAN used."], "on DD-RSH-CAM": ["Our DFT code then relaxed the perfect cell and six of the defect's structures in DD-RSH-CAM, on the same lattice but without dispersion forces. The perfect cell's atoms moved by up to 0.01 Å, which gained 0.00 eV, and the defect's structures were given the same moves beforehand. The valence-band top and the gap of 0.28 eV are DD-RSH-CAM's by our DFT code for the crystal's own cell, whose atoms were relaxed likewise, but on a k-mesh and with its symmetry kept. That hardly changed the gap. DD-RSH-CAM's share of exact exchange falls from 100% at short range to 3% at long range, which is the inverse of the crystal's electronic permittivity, and is half way between at 0.4 Å.", "At each structure's end our DFT code searched for a lower electronic state, with the net spin free. The atoms were held in that search, so it can miss a state that is lower only once they have moved. For the states that count it found none more than 0.03 eV lower.", "With r²SCAN+rVV10, VASP also relaxed the states that are stable or nearly so in a larger supercell, of 95 atoms whose images lie 14.9 Å apart, and corrected them likewise. That changed their energies by +0.11 eV at +4, −0.01 eV at +3, +0.05 eV at +2, −0.01 eV at +1 and +0.23 eV at 0. In that cell they and the perfect crystal were last relaxed with four k-points in place of one, which by itself changed their energies by up to 0.29 eV, except that a state with a trapped or a widely spread carrier kept one, and takes that change from a state without it. DD-RSH-CAM wasn't run in that cell, and its energies at those charges are given the same changes. Any other charge takes the change of the nearest one that was repeated, or of that one's earlier structure where the larger cell chose another.", "As the Fermi level rises through the gap, the defect's charge goes from +2 to +1, then 0. (+2/+1) is shallow: no deeper state of its electron was found, and a hydrogen-like model with a calculated band mass of 0.28 free-electron masses binds it by under 0.01 eV. (+1/0) is shallow: no deeper state of its electron was found, and a hydrogen-like model with a calculated band mass of 0.28 free-electron masses binds it by under 0.01 eV. No negative state was found to be stable in the gap.", "Counting from the valence-band top, the study from r²SCAN+rVV10's energies, in HSE06's gap of 0.4 eV, has (+2/+1) shallow, under 0.01 eV from the conduction-band bottom by a hydrogen-like model; (+1/0) shallow, under 0.01 eV from the conduction-band bottom by a hydrogen-like model.", "At a charge of +2, it has 3 Te at 2.54 to 2.57 Å and 1 Sb at 2.65 Å, and one Sb atom has moved 1.7 Å away from it.", "At a charge of +4 it can rearrange, but the best such structure that was found misses being stable by 0.21 eV where it comes nearest: it has 4 Te at 2.50 to 2.54 Å.", "The defect's own relaxation in DD-RSH-CAM gained 0.01 eV at +4, 0.01 eV at +3, 0.01 eV at +2, 0.02 eV at +1 and 0.02 eV at 0.", "No run was made at a negative charge, since the search stops where PBEsol shows no level of the defect's own for more electrons, so such a state isn't ruled out. No sure result came of the search for a distortion that traps an electron at a charge of +4, so a lower state at a charge of +3 may have been missed.", "These further numbers aren't settled. Another state at a charge of +1 isn't counted, since some of the charge is in a band. If it is counted, then by DD-RSH-CAM's own states, at +4, +3, +2, +1 and 0, (+2/+1) lies 0.10 eV inside the conduction band. The energy of so spread an electron depends on the cell. At its one k-point, the perfect crystal's lowest empty level lies 0.15 eV above the conduction-band bottom, and the electron gains up to 0.05 eV by exchange with itself.", "A shallow level's depth isn't the hybrid's own, since the model takes the mass and permittivity that the study in r²SCAN used."]}, "run_times": ["HSE06 single point, with a search for lower states, in our DFT code, 2 runs (50 to 51 atoms): 148 to 193 s each on 8 vCPUs (AMD EPYC).", "HSE06 relaxation, with a search for lower states, in our DFT code, 7 runs (50 to 51 atoms): 161 to 2,274 s each on 8 vCPUs (AMD EPYC, Intel Xeon).", "HSE06 band edges of the host in our DFT code (5 atoms): 8 s on 16 vCPUs (AMD EPYC).", "HSE06 relaxation of the host's own cell in our DFT code (5 atoms): 22 s on 8 vCPUs (Intel Xeon).", "HSE06 band edges of the host in our DFT code (5 atoms): 18 s on 8 vCPUs (Intel Xeon).", "DD-RSH-CAM single point, with a search for lower states, in our DFT code (50 atoms): 222 s on 8 vCPUs (AMD EPYC).", "DD-RSH-CAM relaxation, with a search for lower states, in our DFT code, 7 runs (50 to 51 atoms): 157 to 1,273 s each on 8 vCPUs (AMD EPYC, Intel Xeon).", "DD-RSH-CAM band edges of the host in our DFT code (5 atoms): 7 s on 16 vCPUs (AMD EPYC).", "DD-RSH-CAM relaxation of the host's own cell in our DFT code (5 atoms): 43 s on 8 vCPUs (Intel Xeon).", "DD-RSH-CAM band edges of the host in our DFT code (5 atoms): 16 s on 8 vCPUs (AMD EPYC).", "HSE06 single point of a reference in our DFT code (2 atoms): 7 s on 8 vCPUs (AMD EPYC).", "r²SCAN+rVV10 single point, with a search for lower states, in our DFT code, 2 runs (50 to 51 atoms): 55 to 65 s each on 8 vCPUs (Intel Xeon).", "r²SCAN+rVV10 single point of a reference in our DFT code (2 atoms): 13 s on 8 vCPUs (Intel Xeon)."]}